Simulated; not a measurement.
{"formula": "Rb2Hg2Bi", "space_group": "Immm", "property": "electric field gradients and quadrupole couplings", "method": {"name": "r²SCAN+rVV10", "program": "dft", "known_error": "These runs use's own PAW data, which differ from the ground state's."}, "notes": ["Spin–orbit coupling is left out, which can move the gradients at and beside Hg and Bi. In our tests it moved some heavy elements' by next to nothing, and Bi's in Bi₂Se₃ by over half.", "We haven't compared a gradient at Hg with measurement, so the known error doesn't cover it."], "caution": "Some of these results are doubtful; see the notes after them.", "values": {"sites": {"Rb": {"Vzz_1e21_V_per_m2": -1.29, "asymmetry": 0.79, "isotope": "87Rb", "quadrupole_coupling_size_MHz": 4.16, "highest_NQR_line_MHz": 2.28}, "Hg": {"Vzz_1e21_V_per_m2": 38.6, "asymmetry": 0.26, "isotope": "201Hg", "quadrupole_coupling_size_MHz": 361, "highest_NQR_line_MHz": 182}, "Bi": {"Vzz_1e21_V_per_m2": -49.4, "asymmetry": 0.49, "Vzz_axis": "along c", "isotope": "209Bi", "quadrupole_coupling_size_MHz": 504, "highest_NQR_line_MHz": 82.3}}}, "structure": {"cell": {"a": 5.185, "b": 6.821, "c": 10.257}, "sites": [["Rb", "4i", 0, 0, 0.3003], ["Hg", "4g", 0, 0.271, 0], ["Bi", "2b", 0, 0.5, 0.5]], "relaxed_in": "r²SCAN+rVV10", "starting_structure": "a guess, made by putting other elements into another crystal's structure, and relaxing or resizing it with learned potentials"}, "ground_state": {"method": "r²SCAN+rVV10", "program": "dft", "energy_above_hull_meV_per_atom": 3, "magnetic_order": "none"}, "notes_on_the_results": {"notes": ["The gradients are for atoms at rest. Vzz is the tensor's principal value of largest size. A coupling is the size of eQVzz/h, for the isotope's tabulated quadrupole moment Q (Stone, IAEA, INDC(NDS)-0833, 2021, and for Bi arXiv:2503.19488).", "At Bi, a coarser mesh of k-points changes the gradient by 9%.", "By Löwdin's projections in the DFT code, Bi's p orbital along the axis of Vzz holds 1.58 electrons, and the two across it 1.40 each on average. These counts move charge from anions to cations, so they compare only between sites with like neighbours, and to about 0.03 electron. In our tests an imbalance of under 0.2 electron followed the gradient poorly.", "At Rb and Hg, a coarser mesh of k-points may change the gradient by up to a quarter, or by 0.04 × 10²¹ V/m² where it is small.", "The remaining notes are on the crystal's structure and ground state.", "Spin–orbit coupling takes the ground state's density of states at the Fermi level from 0.30 to 0.40 per eV per atom."]}, "run_times": {"this_property": ["r²SCAN+rVV10 single point with electric field gradients (5 atoms, 2,160 k-points): 43 s on 4 vCPUs (Intel Xeon).", "r²SCAN+rVV10 single point with electric field gradients on a coarser k-mesh as a check (5 atoms, 1,152 k-points): 48 s on 4 vCPUs (Intel Xeon).", "r²SCAN+rVV10 single point (5 atoms, 576 k-points): 38 s on 4 vCPUs (Intel Xeon).", "Together these used 8.6 vCPU-minutes."]}}